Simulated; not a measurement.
{"formula": "TiH2Se2", "space_group": "C2/m", "property": "electric field gradients and quadrupole couplings", "method": {"name": "r²SCAN+rVV10", "program": "dft", "known_error": "In our tests on 74 crystals, 83 quadrupole couplings of various elements lay typically 10% from the measured ones, and within 25% four times in five, though small ones can be far off."}, "notes": ["The gradients are for atoms at rest. Vzz is the tensor's principal value of largest size. A coupling is the size of eQVzz/h, for the isotope's tabulated quadrupole moment Q (Stone, IAEA, INDC(NDS)-0833, 2021).", "Our tests had no ²H."], "caution": "Some of these results are doubtful; see the notes after them.", "structure": {"cell": {"a": 6.127, "b": 3.538, "c": 8.828, "beta": 90.8}, "sites": [["Ti", "2a", 0, 0, 0], ["H", "4i", 0.0453, 0, 0.5286], ["Se", "4i", 0.33, 0, 0.8273]], "relaxed_in": "r²SCAN+rVV10", "starting_structure": "a calculated one from the Alexandria database"}, "values": {"sites": {"Ti": {"Vzz_1e21_V_per_m2": -2.31, "asymmetry": 0.0, "Vzz_axis": "along c", "isotope": "49Ti", "quadrupole_coupling_size_MHz": 13.8, "highest_NQR_line_MHz": 2.95}, "H": {"Vzz_1e21_V_per_m2": 3.23, "asymmetry": 0.0, "isotope": "2H", "quadrupole_coupling_size_MHz": 0.223, "highest_NQR_line_MHz": 0.167}, "Se": {"Vzz_1e21_V_per_m2": -5.35, "asymmetry": 0.01}}}, "ground_state": {"method": "r²SCAN+rVV10", "program": "dft", "energy_above_hull_meV_per_atom": 23, "magnetic_order": "none"}, "notes_on_the_results": {"notes": ["At H and Se, a coarser mesh of k-points may change the gradient by up to a quarter, or by 0.04 × 10²¹ V/m² where it is small."]}, "run_times": {"this_property": ["r²SCAN+rVV10 single point with electric field gradients, 2 runs (5 atoms): 14 s (1,944 k-points) and 28 s (4,232 k-points) on 16 vCPUs (Intel Xeon)."]}}